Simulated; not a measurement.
{"formula": "ZnBeS2", "space_group": "I-42d", "property": "dielectric response", "method": {"name": "r²SCAN perturbation theory, at 0 K", "program": "dft", "known_error": "In our tests against measurements, in r²SCAN, electronic permittivities of main-group and closed-shell compounds were typically 4% too high (65 crystals), and static ones under 20 were 4% off (85, mostly measured at room temperature)."}, "notes": ["The indices and the reflectance, at normal incidence, hold well below the gap and above the vibrations, and the polarisability is by Clausius and Mossotti's relation. A single permittivity is a mean over directions, and the single index and the reflectance follow from the mean electronic permittivity. The principal indices are listed lowest first, and the birefringence is their spread.", "Tensors have x along a and y in the plane of a and b, and a Born tensor is that of the atom at its site's listed position, with a row for each direction of the field.", "The listed frequencies are harmonic, at Γ and transverse, with each degenerate set given once. Stability away from Γ wasn't calculated.", "The static permittivity is for a cell that keeps its shape, so it leaves out any part from a piezoelectric strain.", "The remaining notes are on the crystal's structure and ground state.", "The gap in r²SCAN is typically 20 to 30% too narrow, by our tests."], "caution": "Some of these results are doubtful; see the notes after them.", "structure": {"cell": {"a": 5.152, "c": 10.127}, "sites": [["Zn", "4a", 0, 0, 0], ["Be", "4b", 0, 0, 0.5], ["S", "8d", 0.284, 0.25, 0.125]], "relaxed_in": "r²SCAN", "starting_structure": "a calculated one from the Alexandria database"}, "values": {"static_permittivity": 8.02, "electronic_permittivity": 5.23, "ionic_permittivity": 2.79, "refractive_index": 2.29, "principal_refractive_indices": [2.268, 2.297, 2.297], "birefringence": 0.029, "reflectance_below_the_gap": 0.153, "electronic_polarisability_Å3_per_formula_unit": 9.39, "static_permittivity_tensor": [[8.04, 0, 0], [0, 8.04, 0], [0, 0, 7.99]], "electronic_permittivity_tensor": [[5.28, 0, 0], [0, 5.28, 0], [0, 0, 5.14]], "born_charges_e": [{"site": "Zn", "mean": 1.94, "tensor": [[1.98, -0.09, 0], [0.09, 1.98, 0], [0, 0, 1.86]]}, {"site": "Be", "mean": 1.75, "tensor": [[1.72, 0.11, 0], [-0.11, 1.72, 0], [0, 0, 1.81]]}, {"site": "S", "mean": -1.84, "tensor": [[-1.83, 0, 0], [0, -1.86, 0.18], [0, 0.16, -1.83]]}], "infrared_active_frequencies_cm-1": [117, 166, 211, 298, 318, 338, 490, 513, 535], "permittivity_that_each_adds": [0.02, 0.28, 0.64, 0.24, 0.1, 0.2, 0.09, 0.47, 0.75], "other_optical_frequencies_cm-1": [139, 320, 321, 344, 350, 557], "highest_polar_longitudinal_frequency_cm-1": 595}, "ground_state": {"method": "r²SCAN", "program": "dft", "energy_above_hull_meV_per_atom": 13, "magnetic_order": "none"}, "notes_on_the_results": {"notes": ["The k-mesh may be coarse for the vibrations. It wasn't refined further, since a small error in their forces would change the static permittivity by under 4%.", "Of the 2.79 that the ions add to the mean permittivity, 0.75 comes from the vibration at 535 cm⁻¹ (kinetic energy 89% Be and 11% S), 0.64 from that at 211 cm⁻¹ (52% S, 37% Zn and 11% Be) and 0.47 from that at 513 cm⁻¹ (77% Be and 23% S). The lowest vibration that adds 0.1 or more is at 166 cm⁻¹ (43% S, 43% Zn and 14% Be), and adds 0.28. The polar vibrations' mean frequency, weighted by what each adds and taken over inverse squares, is 282 cm⁻¹.", "The lowest optical vibration's kinetic energy is 80% Zn and 19% S, and the highest one's 95% Be."]}, "run_times": {"this_property": ["r²SCAN DFPT Γ-point phonons, permittivity and Born charges with their ground state (8 atoms, 75 k-points, 75-point k-mesh for the density and further k-points of its own for the field's response): 38 s on 4 vCPUs (AMD EPYC)."]}}